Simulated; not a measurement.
{"formula": "MnFe(BO3)2", "space_group": "P-1", "property": "surface energy and band edges", "of": {"face": "(1 0 2)", "termination": "O, with O at 0.10 Å and MnFeB2O2 at 0.84 Å beneath it as cut"}, "method": {"name": "r²SCAN+U (U = 1.7 eV on Mn and 2.5 eV on Fe) on a slab, with HSE06 for the band edges that are marked so", "program": "dft", "known_error": "Magnets with a gap are untested, and on ten faces of other crystals ionisation energies were on average 0.8 eV too low in r²SCAN and 0.4 eV off in HSE06, and up to 1.7 and 1.1 too low. No slab in those tests had a U."}, "notes": ["The slab was started in the crystal's magnetic order, and no other was tried at the face.", "The moments are sizes, for each element's outermost atoms, however deep those lie. Each is within a sphere whose radius is about 0.4 of its atom's shortest bond, so a change in that bond at the face changes the value by that alone.", "The cut breaks 5.9 Fe–O (2.07 Å) and 5.9 Mn–O (1.95 Å) bonds per nm², for the two new faces together.", "The slab is bare and stoichiometric. A learned potential (PET-OMat) chose its cut and starting positions, from which r²SCAN+U relaxed it, with its middle held. A reconstruction may have been missed.", "The remaining notes are on the crystal's structure and ground state.", "In our tests on oxides, the gap in r²SCAN with a U missed measured ones by 0.5 eV on average, and was about as often too wide as too narrow.", "r²SCAN+U can choose the wrong magnetic order, or give one to a crystal that really has none.", "With a U, an order of the d orbitals can distort a crystal far more than it really does."], "caution": "Some of these results are doubtful; see the notes after them.", "structure": {"cell": {"a": 4.577, "b": 4.613, "c": 5.45, "alpha": 89.64, "beta": 66.17, "gamma": 61.84}, "sites": [["Mn", "1a", 0, 0, 0], ["Fe", "1g", 0, 0.5, 0.5], ["B", "2i", 0.488, 0.7596, 0.2478], ["O", "2i", 0.1981, 0.0521, 0.2423], ["O", "2i", 0.2102, 0.236, 0.7552], ["O", "2i", 0.4762, 0.471, 0.2603]], "relaxed_in": "r²SCAN+U (U = 1.7 eV on Mn and 2.5 eV on Fe)", "starting_structure": "a calculated one from the Open Quantum Materials Database", "slab": {"atoms": 60, "thickness_A": 15.9, "surface_cell": {"a": 4.61, "b": 7.41, "gamma": 92.5}}}, "values": {"surface_energy_J_per_m2": 0.78, "ionisation_energy_eV": 6.63, "electron_affinity_eV": 5.91, "ionisation_energy_hse06_eV": 7.5, "electron_affinity_hse06_eV": 5.49, "gap_at_face_eV": 0.72, "tensile_surface_stress_averaged_over_directions_N_per_m": 2.9, "outer_atoms_move_out_from_slab_middle_A": {"O": -0.1}, "moment_within_spheres_of_topmost_atoms_μB": {"Mn": 3.29, "Fe": 3.89}, "their_moment_within_spheres_in_the_crystal_μB": {"Mn": 3.37, "Fe": 4.01}}, "ground_state": {"method": "r²SCAN+U", "program": "dft", "energy_above_hull_meV_per_atom": 10, "magnetic_order": "ferrimagnetic"}, "notes_on_the_results": {"notes": ["In HSE06 the crystal and the slab may have their open shells in different states, so its band edges are less sure.", "In the slab's middle, the orbitals that have a U started from the crystal's own filling. Near its faces they went on from a thinner slab's, which had started from that too. The free atoms were slightly shaken. Some or all of the outer Mn ions ended in another filling than the crystal's. The outer ions' other fillings weren't searched, and one may lie lower.", "The remaining notes are on the crystal's structure and ground state.", "The crystal's relaxation began in space group R-3 with 10 atoms in the primitive cell, and didn't keep that symmetry."]}, "run_times": {"this_property": ["The learned potential PET-OMat, first guess at the structure, which DFT may not use (10 atoms): 9 s on 4 vCPUs (AMD EPYC).", "The learned potential PET-OMat, screening and relaxations of candidate slabs, 3 runs (at most 96 atoms): from 66 s (1 face) to 6.0 min (14 faces) on 16 vCPUs, summing to 8.8 min.", "r²SCAN+U relaxation in a fixed cell, 9 runs (spin-polarised): from 19 s (10 atoms, 364 k-points, 6 steps) to 2.4 min (40 atoms, 20 k-points, cell with vacuum, 7 steps) on 16 vCPUs, summing to 10 min.", "r²SCAN+U single point, 12 runs (spin-polarised): from 8 s (10 atoms, 312 k-points) to 2.5 min (60 atoms, 24 k-points, cell with vacuum) on 16 vCPUs, summing to 10 min.", "r²SCAN+U single point with band energies, 4 runs (spin-polarised): from 15 s (10 atoms, 210 k-points, bands at 1 k-point) to 2.2 min (60 atoms, 24 k-points, bands at 29 k-points, cell with vacuum) on 16 vCPUs, summing to 6.0 min.", "r²SCAN+U single point with band energies (10 atoms, 100 k-points, bands at 1 k-point, spin-polarised): 13 s on 4 vCPUs (Intel Xeon).", "HSE06 single point with band energies (10 atoms, 100 k-points, bands at 5 k-points, spin-polarised): 33 s on 16 vCPUs (Intel Xeon).", "HSE06 single point, 3 runs (40 atoms, 12 k-points, spin-polarised, cell with vacuum): 22 to 68 min each on 16 vCPUs, summing to 2.4 h.", "Together these used 47 vCPU-hours.", "These runs were for 3 cuts of its faces together."]}}